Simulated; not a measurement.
{"formula": "NaZnGaF6", "space_group": "P-31c", "property": "Bader charges", "method": {"name": "r²SCAN, with Bader's analysis of the density", "program": "our DFT code", "known_error": "In our tests on over 100 crystals, our DFT code's and VASP's mean charges of an element differed by 0.01 e in the median, and by about 0.3 e at most, in perchlorates, where our DFT code's match a calculation with all the electrons."}, "notes": ["A Bader charge is not an oxidation state: in a salt it's usually smaller, and in an alloy it also counts how the atoms share the space.", "Our own script averages the atoms' charges, and gives any maximum of the density on a bond between two like atoms of a non-metal or metalloid to those atoms.", "The remaining notes are on the crystal's structure and ground state.", "The gap of a halide in r²SCAN is typically 25 to 35% too narrow, by our tests."], "structure": {"cell": {"a": 5.196, "c": 9.619}, "sites": [["Na", "2b", 0, 0, 0], ["Zn", "2c", "1/3", "2/3", 0.25], ["Ga", "2d", "2/3", "1/3", 0.25], ["F", "12i", 0.0196, 0.3726, 0.6409]], "relaxed_in": "r²SCAN", "starting_structure": "a calculated one from the Alexandria database"}, "values": {"mean_charges_e": {"Na": 0.92, "Zn": 1.51, "Ga": 2.19, "F": -0.77}, "mean_basin_volumes_Å3": {"Na": 8.4, "Zn": 8.7, "Ga": 6.5, "F": 14.8}}, "ground_state": {"method": "r²SCAN", "program": "our DFT code", "energy_above_hull_meV_per_atom": 0, "magnetic_order": "none"}, "run_times": {"this_property": ["Our DFT code, r²SCAN single point with Bader charges (18 atoms, 196 k-points): 30 s on 4 vCPUs (Intel Xeon)."]}}